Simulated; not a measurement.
{"material": "amorphous SiO₂/largely crystalline HfO₂ with an oxide layer of 75% Sc and 25% Ga", "family": "dipole layers between amorphous silica and largely crystalline hafnia", "design": {"dopant": "Ga", "codopant": "Sc", "share": 75}, "added_cations_1e14_per_cm2": {"Ga": 1.81, "Sc": 5.44}, "method": "Learned potentials made this structure. NEP89 quenched the two films, and PET-MAD relaxed them, and then, with every mass set to 25 u, melted the middle of the stack at 5000 K, held it at 3200 K for 4.5 ps, cooled it to 1400 K in 9 ps and then to 100 K, and relaxed it. r²SCAN at 500 eV (PAW, Γ point, dipole correction) then relaxed it for up to 12 steps, towards 0.12 eV/Å. Atoms tagged 0 stayed where the potentials put them, and those tagged 2 moved as one body. The undoped stacks' and crystalline oxides' values were calculated beforehand in the DFT code, with the same PAW files. A threshold shift is the vacuum step of a blank, which is the same stack with a layer of HfO₂, less this stack's.", "check_against_measurements": "This method missed its check: for six elements, differences between mean shifts were 0.32 V off, where 0.25 was allowed and predicting no change gives 0.44. That supports a large change's direction, and not its size. The other quantities are unchecked. No measured shift was compared for Ga. Measured with Sc alone, in other stacks: −0.05 V for a whole film of its oxide, with fixed charge taken out (Adachi et al., ECS Transactions 11(4), 157, 2007).", "limits": "There is no silicon channel, gate metal or fixed charge, and the layer was put at the interface by hand. The potentials have no explicit long-range electrostatics. PET-MAD's energies favour large dipoles more than r²SCAN's do, so it probably exaggerates differences between layers. The slab's free faces can set its gap. The melt's height is fixed by an assumed volume for each oxide, which the added thickness mostly repeats.", "note": "This is one small glass. Its step scatters from glass to glass by 0.6 to 1.2 V, depending on the layer, so only the mean of many is a prediction. A state's shares are as the DFT code divides it among the atoms, and another division would give other shares.", "zero_of_the_shifts": "The blank only adds HfO₂ to HfO₂, which should shift nothing, yet its vacuum step lies 0.26 ± 0.05 V from that of the stack with no layer, for an unknown cause. So the zero of these shifts is unsure by about that much, and those from the blank were mostly more negative than the measured ones. This layer's mean shift is negative from the blank and positive from the stack with no layer, so the calculation doesn't show which way it moves a threshold.", "threshold_shift_of_all_cells_V": {"mean": -0.206, "standard_error": 0.065, "cells": 125, "mean_from_the_stack_with_no_layer": 0.062}, "r2SCAN": {"vacuum_step_hafnia_less_silica_eV": -0.806, "slab_gap_eV": 3.697, "highest_filled_state_shares": {"Si": 0.0, "O": 0.94, "Hf": 0.06, "Ga": 0.0, "Sc": 0.0}, "lowest_empty_state_shares": {"Si": 0.0, "O": 0.45, "Hf": 0.54, "Ga": 0.0, "Sc": 0.0}, "threshold_shift_V": -0.354, "largest_force_left_eV_per_angstrom": 0.083, "dopants": {"Ga": {"effective_coordination_number": 3.68, "oxygen_bond_angstrom": 1.851, "share_of_its_oxygens_on_Si": 0.25, "share_of_its_oxygens_on_Hf": 0.62}, "Sc": {"effective_coordination_number": 4.74, "oxygen_bond_angstrom": 2.071, "share_of_its_oxygens_on_Si": 0.27, "share_of_its_oxygens_on_Hf": 0.77}}, "Si_O_Si_bridges": 42, "oxygens_on_one_Si": 12, "O_O_bonds": 0}, "structure_from_the_learned_potentials": {"cell_angstrom": [10.5, 10.5, 29.0], "elements": "Si Si O O Si O Si O Si Si O O O O O O Si O O Si O O Si O O O O O Si O O O O Si O O Si Si O O Si O Si Si O O Si Si O O O O O O Si O O O O O O O Si O O Si O Si Si O O Si O O O O O O Hf O Hf O O O Hf O O O O O O O Hf O O Hf O O O Hf O Hf Hf Hf Hf O Hf O Hf Hf O Hf O O O O O Hf O O Hf Hf O O Hf Hf O O O O O O O O O Hf Hf O O O Hf O Hf Hf Ga O O Ga Sc O O Sc O O O O O O O Sc O Sc Sc Sc", "tags": "01010000111000011101111001001111111001100001110001010110001110011110111022211112211121111122122211112122122121122121211221212111121112221121111211111111111111111111", "positions_angstrom": [[4.026, 0.804, 6.192], [8.748, 4.695, 10.466], [7.85, 9.579, 5.346], [8.097, 6.103, 9.936], [6.425, 9.243, 6.104], [7.815, 1.216, 8.56], [9.622, 6.257, 6.021], [5.628, 2.714, 8.839], [4.834, 7.696, 10.903], [2.708, 3.726, 11.6], [1.484, 6.73, 19.257], [0.784, 2.546, 5.501], [5.471, 4.987, 5.552], [0.204, 5.222, 5.321], [9.85, 6.064, 7.64], [6.05, 7.668, 9.831], [7.06, 2.209, 9.567], [2.083, 9.692, 9.373], [6.724, 6.075, 7.613], [6.652, 6.269, 9.224], [10.241, 4.578, 9.812], [3.458, 3.708, 10.155], [1.053, 1.368, 11.094], [9.876, 7.841, 5.674], [8.093, 5.905, 5.512], [4.067, 9.138, 11.084], [2.8, 4.302, 5.44], [1.184, 4.244, 7.514], [5.48, 7.029, 13.935], [8.658, 4.648, 12.07], [1.525, 6.257, 9.208], [1.404, 2.76, 11.832], [2.411, 1.346, 15.55], [4.686, 4.008, 9.138], [5.675, 5.1, 9.779], [3.598, 0.368, 7.725], [8.024, 10.09, 8.469], [2.216, 6.486, 10.636], [5.243, 7.088, 12.329], [4.524, 2.376, 6.036], [1.084, 0.961, 5.804], [5.212, 10.276, 5.72], [9.383, 9.387, 5.916], [8.504, 0.247, 11.226], [10.168, 7.719, 13.222], [3.764, 3.136, 12.661], [1.238, 4.073, 5.902], [2.177, 0.593, 8.514], [4.113, 4.438, 7.693], [6.32, 2.87, 13.352], [6.049, 7.687, 5.705], [3.742, 6.719, 10.234], [2.629, 0.649, 5.324], [8.335, 9.664, 10.002], [0.206, 4.856, 15.618], [6.734, 9.429, 7.706], [9.28, 9.691, 7.521], [1.032, 0.646, 7.392], [7.926, 3.529, 9.735], [1.763, 1.66, 9.644], [9.551, 1.788, 14.361], [10.432, 10.447, 5.223], [4.257, 4.004, 6.136], [7.279, 1.359, 10.992], [4.472, 6.239, 14.929], [2.449, 9.31, 10.896], [1.695, 7.906, 11.247], [0.467, 5.274, 8.534], [4.83, 2.462, 13.692], [8.463, 10.005, 12.644], [1.908, 0.094, 11.821], [6.55, 6.152, 6.019], [5.498, 9.969, 22.965], [7.964, 8.55, 21.623], [2.948, 10.092, 23.078], [3.829, 9.749, 16.037], [4.265, 6.874, 18.44], [0.187, 1.354, 21.081], [5.761, 4.736, 15.602], [10.471, 10.12, 23.121], [9.8, 1.546, 22.768], [6.045, 0.832, 17.098], [0.193, 8.39, 21.02], [7.762, 10.291, 15.482], [9.567, 4.883, 22.636], [3.499, 1.908, 17.999], [1.678, 8.574, 17.393], [9.712, 4.874, 16.931], [6.227, 3.221, 18.784], [0.222, 5.074, 20.989], [3.059, 6.75, 23.006], [7.988, 4.698, 21.452], [5.274, 1.392, 18.851], [0.563, 3.209, 22.915], [8.432, 6.575, 23.096], [6.719, 10.154, 21.395], [2.704, 8.348, 13.806], [1.099, 3.491, 15.493], [5.378, 5.121, 20.932], [0.117, 8.557, 18.79], [5.527, 1.494, 21.16], [5.412, 8.453, 18.857], [4.203, 8.432, 22.517], [1.893, 3.205, 21.389], [5.689, 10.205, 15.375], [2.716, 8.459, 21.102], [1.604, 10.156, 21.472], [0.596, 10.064, 14.758], [4.255, 1.246, 22.769], [10.292, 1.614, 19.004], [4.135, 10.038, 18.756], [9.625, 8.225, 22.673], [0.372, 6.635, 22.977], [5.406, 8.543, 20.879], [2.793, 4.997, 21.162], [0.78, 1.227, 17.301], [5.78, 1.936, 23.777], [5.53, 5.21, 18.852], [9.524, 6.78, 18.686], [8.65, 3.155, 23.477], [6.929, 6.524, 21.579], [0.216, 4.955, 18.883], [8.038, 1.065, 22.048], [8.721, 1.638, 17.548], [4.322, 5.133, 22.671], [9.215, 9.39, 14.411], [6.703, 8.558, 17.33], [4.376, 4.564, 17.204], [6.708, 6.794, 19.514], [3.479, 3.21, 22.84], [6.662, 10.335, 19.363], [9.31, 3.474, 19.13], [1.424, 10.265, 19.37], [5.551, 6.962, 22.953], [2.733, 1.341, 21.248], [1.686, 6.66, 21.408], [2.882, 3.225, 16.614], [9.346, 10.241, 19.225], [6.011, 4.488, 23.457], [1.278, 3.117, 19.459], [2.524, 10.476, 17.523], [6.844, 5.454, 17.251], [7.983, 10.29, 17.628], [6.84, 3.003, 22.538], [1.234, 7.447, 14.072], [6.741, 5.939, 14.1], [4.673, 0.83, 13.934], [0.486, 1.514, 15.426], [8.023, 3.504, 17.55], [9.403, 8.885, 17.14], [1.806, 4.795, 17.537], [8.722, 6.298, 13.486], [9.98, 1.017, 11.057], [7.402, 3.528, 15.618], [4.408, 3.195, 15.131], [9.66, 4.82, 14.374], [1.151, 6.229, 15.465], [8.588, 7.535, 15.125], [2.135, 5.271, 11.744], [2.516, 6.686, 17.452], [5.842, 8.524, 14.384], [8.298, 3.168, 13.841], [2.69, 10.226, 14.278], [8.267, 7.112, 17.087]]}, "structure_after_r2SCAN": {"cell_angstrom": [10.5, 10.5, 29.0], "elements": "Si Si O O Si O Si O Si Si O O O O O O Si O O Si O O Si O O O O O Si O O O O Si O O Si Si O O Si O Si Si O O Si Si O O O O O O Si O O O O O O O Si O O Si O Si Si O O Si O O O O O O Hf O Hf O O O Hf O O O O O O O Hf O O Hf O O O Hf O Hf Hf Hf Hf O Hf O Hf Hf O Hf O O O O O Hf O O Hf Hf O O Hf Hf O O O O O O O O O Hf Hf O O O Hf O Hf Hf Ga O O Ga Sc O O Sc O O O O O O O Sc O Sc Sc Sc", "tags": "01010000111000011101111001001111111001100001110001010110001110011110111022211112211121111122122211112122122121122121211221212111121112221121111211111111111111111111", "positions_angstrom": [[4.026, 0.804, 6.192], [8.75, 4.786, 10.433], [7.85, 9.579, 5.346], [8.106, 6.178, 9.868], [6.425, 9.243, 6.104], [7.815, 1.216, 8.56], [9.622, 6.257, 6.021], [5.628, 2.714, 8.839], [4.828, 7.894, 10.738], [2.734, 3.873, 11.556], [1.623, 7.478, 19.041], [0.784, 2.546, 5.501], [5.471, 4.987, 5.552], [0.204, 5.222, 5.321], [9.85, 6.064, 7.64], [6.073, 7.752, 9.72], [7.075, 2.246, 9.553], [1.982, 9.724, 9.38], [6.724, 6.075, 7.613], [6.645, 6.313, 9.203], [10.243, 4.579, 9.799], [3.456, 3.779, 10.112], [1.076, 1.512, 11.015], [9.876, 7.841, 5.674], [8.093, 5.905, 5.512], [4.091, 9.348, 10.872], [2.8, 4.302, 5.44], [1.184, 4.244, 7.514], [5.54, 7.536, 13.775], [8.719, 4.922, 12.025], [1.475, 6.33, 9.193], [1.451, 2.884, 11.779], [2.606, 1.96, 15.384], [4.71, 4.031, 9.13], [5.665, 5.155, 9.779], [3.598, 0.368, 7.725], [8.024, 10.09, 8.469], [2.244, 6.608, 10.567], [5.193, 7.39, 12.205], [4.524, 2.376, 6.036], [1.084, 0.961, 5.804], [5.212, 10.276, 5.72], [9.383, 9.387, 5.916], [8.55, 0.382, 11.192], [10.288, 8.245, 13.159], [3.811, 3.406, 12.633], [1.238, 4.073, 5.902], [2.177, 0.593, 8.514], [4.113, 4.438, 7.693], [6.446, 3.361, 13.224], [6.049, 7.687, 5.705], [3.739, 6.892, 10.09], [2.629, 0.649, 5.324], [8.36, 9.725, 10.022], [0.369, 5.495, 15.441], [6.734, 9.429, 7.706], [9.28, 9.691, 7.521], [1.032, 0.646, 7.392], [7.918, 3.586, 9.753], [1.822, 1.742, 9.578], [9.75, 2.35, 14.2], [10.432, 10.447, 5.223], [4.257, 4.004, 6.136], [7.275, 1.426, 10.977], [4.576, 6.805, 14.848], [2.46, 9.446, 10.899], [1.769, 8.001, 11.293], [0.467, 5.274, 8.534], [4.988, 2.912, 13.636], [8.571, 10.265, 12.655], [1.929, 0.262, 11.759], [6.55, 6.152, 6.019], [5.642, 10.751, 22.752], [8.107, 9.332, 21.409], [3.092, 10.875, 22.865], [3.955, 10.274, 15.944], [4.404, 7.593, 18.202], [0.331, 2.129, 20.874], [5.917, 5.31, 15.453], [10.615, 10.903, 22.908], [9.943, 2.328, 22.555], [6.181, 1.531, 16.896], [0.33, 9.146, 20.804], [7.902, 10.936, 15.296], [9.71, 5.666, 22.422], [3.636, 2.605, 17.833], [1.776, 9.299, 17.207], [9.907, 5.536, 16.773], [6.396, 3.952, 18.619], [0.385, 5.83, 20.784], [3.203, 7.532, 22.792], [8.131, 5.48, 21.238], [5.429, 2.126, 18.633], [0.707, 3.991, 22.701], [8.576, 7.358, 22.883], [6.863, 10.936, 21.182], [2.905, 8.891, 13.595], [1.271, 4.136, 15.326], [5.532, 5.903, 20.716], [0.241, 9.28, 18.578], [5.671, 2.276, 20.946], [5.509, 9.187, 18.66], [4.346, 9.215, 22.303], [2.036, 3.987, 21.176], [5.874, 10.628, 15.299], [2.859, 9.242, 20.889], [1.748, 10.938, 21.258], [0.804, 10.636, 14.644], [4.398, 2.028, 22.556], [10.458, 2.334, 18.804], [4.266, 10.778, 18.619], [9.768, 9.007, 22.46], [0.516, 7.418, 22.764], [5.562, 9.289, 20.678], [2.937, 5.78, 20.948], [0.936, 1.924, 17.106], [5.924, 2.719, 23.564], [5.67, 5.943, 18.648], [9.662, 7.511, 18.492], [8.794, 3.938, 23.264], [7.072, 7.307, 21.365], [0.406, 5.676, 18.68], [8.182, 1.848, 21.834], [8.876, 2.37, 17.38], [4.466, 5.916, 22.457], [9.411, 9.868, 14.449], [6.732, 9.326, 17.055], [4.552, 5.184, 17.06], [6.864, 7.572, 19.254], [3.622, 3.992, 22.626], [6.806, 11.06, 19.151], [9.486, 4.199, 18.98], [1.552, 11.018, 19.174], [5.695, 7.744, 22.739], [2.876, 2.124, 21.034], [1.83, 7.442, 21.194], [3.034, 3.902, 16.451], [9.488, 10.95, 19.005], [6.154, 5.271, 23.243], [1.455, 3.857, 19.232], [2.682, 11.18, 17.359], [6.997, 6.133, 17.071], [8.118, 11.055, 17.426], [6.984, 3.785, 22.324], [1.437, 7.965, 13.782], [6.832, 6.481, 13.924], [4.853, 1.296, 13.893], [0.701, 2.126, 15.218], [8.193, 4.239, 17.424], [9.505, 9.598, 16.884], [2.002, 5.531, 17.347], [8.815, 6.852, 13.361], [10.004, 1.173, 10.933], [7.564, 4.152, 15.498], [4.584, 3.761, 15.015], [9.803, 5.415, 14.224], [1.322, 6.853, 15.257], [8.659, 8.035, 15.03], [2.179, 5.414, 11.678], [2.652, 7.431, 17.203], [5.935, 9.045, 14.13], [8.427, 3.675, 13.739], [2.878, 10.748, 14.181], [8.316, 7.801, 16.999]]}, "run_times": ["melt and quench of 2 cells with the learned potential PET-MAD, 64 runs (164 atoms): 4,152 to 5,146 s each on 4 vCPUs (AMD EPYC).", "r²SCAN relaxation, 127 runs (164 atoms): 97 to 1,127 s each on 16 vCPUs (AMD EPYC, Intel Xeon).", "HSE06 single point, 4 runs (164 atoms): 407 to 981 s each on 16 vCPUs (AMD EPYC, Intel Xeon)."]}